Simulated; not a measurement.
{"material": "amorphous SiO₂/largely crystalline HfO₂ with an oxide layer of 50% Ba and 50% Bi", "family": "dipole layers between amorphous silica and largely crystalline hafnia", "design": {"dopant": "Ba", "codopant": "Bi", "share": 50}, "added_cations_1e14_per_cm2": {"Ba": 3.63, "Bi": 3.63}, "method": "Learned potentials made this structure. NEP89 quenched the two films, and PET-MAD relaxed them, and then, with every mass set to 25 u, melted the middle of the stack at 5000 K, held it at 3200 K for 4.5 ps, cooled it to 1400 K in 9 ps and then to 100 K, and relaxed it. r²SCAN at 500 eV (PAW, Γ point, dipole correction) then relaxed it for up to 12 steps, towards 0.12 eV/Å. Atoms tagged 0 stayed where the potentials put them, and those tagged 2 moved as one body. The undoped stacks' and crystalline oxides' values were calculated beforehand in the DFT code, with the same PAW files. A threshold shift is the vacuum step of a blank, which is the same stack with a layer of HfO₂, less this stack's.", "check_against_measurements": "This method missed its check: for six elements, differences between mean shifts were 0.32 V off, where 0.25 was allowed and predicting no change gives 0.44. That supports a large change's direction, and not its size. The other quantities are unchecked. No measured shift was compared for Ba. No measured shift was compared for Bi.", "limits": "There is no silicon channel, gate metal or fixed charge, and the layer was put at the interface by hand. The potentials have no explicit long-range electrostatics. PET-MAD's energies favour large dipoles more than r²SCAN's do, so it probably exaggerates differences between layers. The slab's free faces can set its gap. The melt's height is fixed by an assumed volume for each oxide, which the added thickness mostly repeats.", "note": "This is one small glass. Its step scatters from glass to glass by 0.6 to 1.2 V, depending on the layer, so only the mean of many is a prediction. A state's shares are as the DFT code divides it among the atoms, and another division would give other shares.", "zero_of_the_shifts": "The blank only adds HfO₂ to HfO₂, which should shift nothing, yet its vacuum step lies 0.26 ± 0.05 V from that of the stack with no layer, for an unknown cause. So the zero of these shifts is unsure by about that much, and those from the blank were mostly more negative than the measured ones.", "threshold_shift_of_all_cells_V": {"mean": -1.156, "standard_error": 0.077, "cells": 127, "mean_from_the_stack_with_no_layer": -0.893}, "r2SCAN": {"vacuum_step_hafnia_less_silica_eV": -0.714, "slab_gap_eV": 3.32, "highest_filled_state_shares": {"O": 0.94, "Si": 0.02, "Hf": 0.02, "Ba": 0.01, "Bi": 0.01}, "lowest_empty_state_shares": {"O": 0.4, "Si": 0.0, "Hf": 0.04, "Ba": 0.05, "Bi": 0.5}, "threshold_shift_V": -0.034, "largest_force_left_eV_per_angstrom": 0.112, "dopants": {"Ba": {"effective_coordination_number": 5.27, "oxygen_bond_angstrom": 2.708, "share_of_its_oxygens_on_Si": 0.67, "share_of_its_oxygens_on_Hf": 0.33}, "Bi": {"effective_coordination_number": 3.3, "oxygen_bond_angstrom": 2.136, "share_of_its_oxygens_on_Si": 0.25, "share_of_its_oxygens_on_Hf": 0.67}}, "Si_O_Si_bridges": 44, "oxygens_on_one_Si": 8, "O_O_bonds": 0}, "structure_from_the_learned_potentials": {"cell_angstrom": [10.5, 10.5, 30.0], "elements": "O Si Si O Si Si O O O O O O O O Si Si O Si O O Si O Si O O O O O O O O O Si Si Si Si O Si O O O O O O O O O Si Si Si O O Si O Si Si Si O O Si O Si O O O O O O O O Si O O O O Hf O Hf Hf O O Hf O O Hf O O O O O O O O O Hf O O O O Hf Hf O Hf Hf Hf O O Hf O Hf O O Hf Hf Hf O Hf O Hf Hf O Hf O O O O O O O O O O O O Hf O O Hf O O Hf Hf O O O O Ba Ba O Bi O O O Ba O Bi Ba O Bi Bi O O", "tags": "001111010100100111101010100001111000001110011111100001000101111000001001212112212111211222221112121212211222212222211212111111122121111222211212111111111111111111", "positions_angstrom": [[3.792, 8.636, 7.879], [7.759, 6.128, 6.146], [9.731, 1.223, 9.665], [7.642, 4.008, 12.111], [0.026, 8.74, 9.19], [1.528, 7.989, 11.866], [2.529, 9.743, 5.95], [4.073, 5.29, 10.092], [0.84, 8.974, 7.753], [9.648, 7.364, 9.212], [9.82, 1.981, 8.282], [0.315, 0.647, 6.262], [1.049, 8.616, 10.434], [5.934, 2.507, 5.856], [5.158, 8.145, 8.62], [7.864, 3.524, 10.592], [0.577, 4.759, 14.588], [3.183, 1.167, 9.273], [6.49, 9.094, 12.318], [5.305, 6.587, 8.238], [1.669, 2.233, 11.392], [7.894, 6.068, 7.757], [3.748, 5.773, 11.636], [7.062, 10.428, 5.81], [6.458, 3.088, 9.877], [6.581, 5.103, 5.698], [7.075, 1.338, 8.008], [5.059, 8.904, 5.573], [7.426, 7.683, 5.737], [5.27, 8.379, 10.18], [2.745, 8.985, 12.449], [6.256, 0.564, 10.519], [5.997, 7.766, 11.507], [0.003, 4.905, 6.285], [1.467, 10.311, 7.035], [2.9, 5.617, 6.079], [6.392, 8.9, 7.878], [5.436, 4.038, 6.163], [7.121, 1.039, 13.074], [7.298, 6.861, 11.276], [8.659, 2.055, 10.563], [0.161, 3.307, 6.132], [8.515, 2.015, 5.959], [4.804, 6.926, 12.188], [2.189, 1.07, 12.433], [0.509, 1.363, 10.642], [2.751, 2.471, 10.191], [1.121, 3.306, 13.992], [6.098, 1.602, 9.275], [7.073, 1.446, 6.389], [10.377, 5.223, 7.884], [4.625, 1.343, 8.587], [3.629, 8.592, 6.243], [8.726, 4.74, 9.855], [6.535, 8.962, 6.239], [9.963, 1.967, 6.662], [4.356, 5.309, 8.503], [4.625, 0.407, 12.603], [9.2, 5.596, 5.564], [6.193, 0.191, 12.122], [3.271, 10.436, 10.324], [3.23, 10.423, 11.937], [9.581, 10.094, 9.488], [1.372, 5.433, 5.611], [4.016, 4.548, 5.492], [2.956, 5.472, 7.704], [5.168, 4.098, 7.778], [2.117, 0.875, 8.108], [1.104, 3.431, 12.284], [3.246, 7.139, 5.671], [9.157, 5.873, 8.737], [0.116, 2.072, 14.333], [4.296, 7.377, 24.508], [7.789, 6.327, 20.699], [0.798, 10.191, 24.463], [5.993, 0.006, 20.371], [4.29, 9.064, 20.774], [0.798, 3.571, 22.973], [4.298, 8.823, 22.986], [6.211, 6.56, 18.759], [6.05, 4.986, 22.492], [2.596, 4.963, 20.412], [4.529, 7.475, 16.804], [7.835, 9.082, 20.861], [4.297, 3.57, 22.975], [9.484, 1.346, 18.812], [0.738, 2.99, 17.124], [6.05, 10.236, 22.502], [0.797, 4.936, 24.448], [7.795, 10.19, 24.462], [7.8, 4.938, 24.448], [2.548, 4.985, 22.492], [7.765, 3.842, 20.869], [9.402, 9.19, 18.788], [2.453, 10.301, 20.251], [7.795, 2.133, 24.504], [6.098, 9.11, 18.907], [7.795, 7.377, 24.507], [0.396, 8.77, 16.677], [6.046, 6.233, 24.078], [7.774, 7.792, 19.284], [4.295, 2.131, 24.506], [0.798, 8.824, 22.988], [0.813, 2.484, 19.116], [7.838, 2.513, 19.343], [2.548, 2.456, 22.691], [9.548, 7.71, 22.696], [7.797, 8.824, 22.987], [9.546, 10.236, 22.506], [6.031, 5.16, 20.343], [6.046, 7.71, 22.695], [2.547, 10.237, 22.504], [9.546, 6.231, 24.078], [9.546, 0.989, 24.087], [2.547, 6.232, 24.078], [0.714, 9.031, 20.675], [9.612, 5.284, 20.368], [0.797, 2.133, 24.503], [9.594, 10.499, 20.442], [6.047, 0.985, 24.085], [7.803, 7.96, 16.97], [0.7, 7.721, 18.61], [2.656, 3.586, 18.986], [4.199, 1.034, 20.184], [0.76, 3.829, 20.826], [2.08, 0.948, 18.599], [7.818, 1.11, 20.783], [9.546, 2.458, 22.693], [4.301, 10.189, 24.46], [6.303, 1.317, 18.783], [4.298, 4.936, 24.448], [4.098, 6.281, 20.013], [1.035, 6.269, 20.094], [0.792, 1.09, 20.718], [4.462, 7.894, 18.853], [9.548, 4.985, 22.491], [6.045, 2.457, 22.692], [7.796, 3.572, 22.974], [2.548, 7.711, 22.696], [4.41, 3.878, 20.881], [4.505, 2.507, 18.707], [2.547, 0.987, 24.086], [2.566, 8.676, 18.762], [0.797, 7.377, 24.507], [0.413, 8.007, 13.0], [1.162, 6.218, 17.264], [5.09, 3.071, 14.034], [9.576, 0.368, 12.927], [9.416, 6.653, 18.813], [8.44, 5.892, 12.768], [9.463, 3.908, 18.913], [7.092, 6.047, 14.335], [2.279, 6.555, 11.664], [2.152, 6.906, 14.95], [4.354, 2.21, 16.847], [10.238, 4.718, 16.663], [2.226, 1.068, 16.061], [3.82, 4.598, 12.666], [9.073, 9.674, 16.786], [6.387, 6.447, 16.404], [6.148, 3.832, 18.818], [2.591, 3.014, 14.546]]}, "structure_after_r2SCAN": {"cell_angstrom": [10.5, 10.5, 30.0], "elements": "O Si Si O Si Si O O O O O O O O Si Si O Si O O Si O Si O O O O O O O O O Si Si Si Si O Si O O O O O O O O O Si Si Si O O Si O Si Si Si O O Si O Si O O O O O O O O Si O O O O Hf O Hf Hf O O Hf O O Hf O O O O O O O O O Hf O O O O Hf Hf O Hf Hf Hf O O Hf O Hf O O Hf Hf Hf O Hf O Hf Hf O Hf O O O O O O O O O O O O Hf O O Hf O O Hf Hf O O O O Ba Ba O Bi O O O Ba O Bi Ba O Bi Bi O O", "tags": "001111010100100111101010100001111000001110011111100001000101111000001001212112212111211222221112121212211222212222211212111111122121111222211212111111111111111111", "positions_angstrom": [[3.792, 8.636, 7.879], [7.759, 6.128, 6.146], [9.769, 1.199, 9.661], [7.683, 3.986, 12.097], [0.037, 8.717, 9.175], [1.446, 7.954, 11.857], [2.529, 9.743, 5.95], [4.065, 5.293, 10.109], [0.84, 8.974, 7.753], [9.642, 7.36, 9.205], [9.82, 1.981, 8.282], [0.315, 0.647, 6.262], [1.1, 8.546, 10.369], [5.934, 2.507, 5.856], [5.158, 8.145, 8.62], [7.895, 3.49, 10.593], [-0.048, 4.425, 14.265], [3.188, 1.159, 9.249], [6.706, 9.042, 12.188], [5.305, 6.587, 8.238], [1.686, 2.228, 11.297], [7.894, 6.068, 7.757], [3.808, 5.801, 11.669], [7.062, 10.428, 5.81], [6.478, 3.062, 9.883], [6.581, 5.103, 5.698], [7.075, 1.338, 8.008], [5.059, 8.904, 5.573], [7.426, 7.683, 5.737], [5.27, 8.387, 10.177], [2.476, 9.099, 12.502], [6.226, 0.53, 10.483], [6.104, 7.714, 11.426], [0.003, 4.905, 6.285], [1.467, 10.311, 7.035], [2.9, 5.617, 6.079], [6.392, 8.9, 7.878], [5.436, 4.038, 6.163], [7.028, 1.012, 13.021], [7.346, 6.786, 11.066], [8.695, 2.018, 10.557], [0.161, 3.307, 6.132], [8.515, 2.015, 5.959], [4.887, 6.948, 12.157], [2.458, 1.246, 12.37], [0.571, 1.244, 10.626], [2.741, 2.493, 10.086], [0.817, 3.144, 13.727], [6.099, 1.594, 9.268], [7.073, 1.446, 6.389], [10.377, 5.223, 7.884], [4.625, 1.343, 8.587], [3.629, 8.592, 6.243], [8.754, 4.697, 9.825], [6.535, 8.962, 6.239], [9.963, 1.967, 6.662], [4.356, 5.309, 8.503], [4.64, 0.084, 12.58], [9.2, 5.596, 5.564], [6.196, 0.09, 12.061], [3.252, 10.411, 10.284], [3.205, 10.379, 11.888], [9.59, 10.066, 9.492], [1.372, 5.433, 5.611], [4.016, 4.548, 5.492], [2.956, 5.472, 7.704], [5.168, 4.098, 7.778], [2.117, 0.875, 8.108], [1.064, 3.461, 12.077], [3.246, 7.139, 5.671], [9.157, 5.873, 8.737], [0.078, 1.716, 13.818], [4.107, 6.386, 24.036], [7.579, 5.36, 20.256], [0.61, 9.2, 23.991], [5.789, -0.944, 19.91], [4.12, 8.102, 20.3], [0.609, 2.58, 22.501], [4.11, 7.832, 22.514], [6.022, 5.616, 18.28], [5.862, 3.995, 22.019], [2.383, 4.002, 19.936], [4.43, 6.678, 16.327], [7.669, 8.126, 20.401], [4.109, 2.579, 22.503], [9.281, 0.411, 18.373], [0.409, 2.136, 16.696], [5.861, 9.245, 22.029], [0.608, 3.945, 23.976], [7.607, 9.199, 23.99], [7.611, 3.946, 23.976], [2.36, 3.994, 22.02], [7.55, 2.864, 20.413], [9.239, 8.254, 18.303], [2.271, 9.363, 19.742], [7.607, 1.142, 24.032], [5.928, 8.17, 18.464], [7.607, 6.386, 24.034], [0.247, 7.472, 16.289], [5.858, 5.242, 23.606], [7.592, 6.832, 18.843], [4.107, 1.14, 24.034], [0.609, 7.833, 22.516], [0.611, 1.512, 18.645], [7.633, 1.555, 18.879], [2.36, 1.465, 22.218], [9.359, 6.719, 22.224], [7.609, 7.833, 22.515], [9.358, 9.245, 22.034], [5.836, 4.211, 19.869], [5.858, 6.718, 22.223], [2.358, 9.246, 22.031], [9.358, 5.24, 23.606], [9.357, -0.002, 23.615], [2.359, 5.241, 23.606], [0.528, 8.048, 20.191], [9.407, 4.322, 19.966], [0.609, 1.142, 24.03], [9.383, 9.542, 19.966], [5.858, -0.006, 23.613], [7.644, 7.002, 16.674], [0.554, 6.779, 18.349], [2.449, 2.599, 18.527], [3.977, 0.079, 19.699], [0.566, 2.832, 20.351], [1.846, -0.024, 18.046], [7.611, 0.148, 20.312], [9.358, 1.466, 22.22], [4.113, 9.198, 23.988], [6.069, 0.384, 18.326], [4.11, 3.945, 23.976], [3.899, 5.307, 19.541], [0.808, 5.323, 19.846], [0.618, 0.1, 20.234], [4.313, 6.949, 18.418], [9.36, 3.994, 22.018], [5.857, 1.466, 22.22], [7.608, 2.581, 22.501], [2.36, 6.72, 22.224], [4.22, 2.894, 20.375], [4.331, 1.617, 18.275], [2.359, -0.004, 23.614], [2.414, 7.722, 18.315], [0.609, 6.386, 24.035], [0.17, 7.903, 12.799], [1.149, 5.134, 17.174], [4.768, 2.634, 13.953], [9.356, -0.053, 12.715], [9.265, 5.701, 18.423], [8.603, 5.88, 12.58], [9.228, 2.984, 18.492], [7.264, 6.488, 14.04], [2.33, 6.586, 11.751], [2.183, 5.947, 14.85], [4.164, 1.522, 16.365], [9.985, 3.998, 16.485], [2.003, 0.612, 15.492], [3.864, 4.678, 12.779], [9.028, 8.522, 16.223], [6.253, 5.729, 15.777], [5.975, 2.905, 18.335], [2.226, 3.152, 14.506]]}, "run_times": ["melt and quench of 2 cells with the learned potential PET-MAD, 64 runs (162 atoms): 2,281 to 5,493 s each on 4 vCPUs (AMD EPYC, Intel Xeon).", "r²SCAN relaxation, 128 runs (162 atoms): 98 to 1,058 s each on 16 vCPUs (AMD EPYC, Intel Xeon).", "HSE06 single point, 4 runs (162 atoms): 398 to 1,083 s each on 16 vCPUs (AMD EPYC, Intel Xeon)."]}